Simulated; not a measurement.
{"formula": "MgTi2MnIr2Ga2", "space_group": "P-4m2", "property": "relaxed structure and formation energy", "method": {"name": "r²SCAN", "program": "dft", "known_error": "On magnetic metals in our tests, it missed measured formation enthalpies by 0.08 eV per atom and volumes by 2% on average. Its competing phases and elements may have used any of our builds. Put on one zero, their energies agreed within 0.13 meV per atom in nine of ten, but about one magnetic run in fifty ended in another state."}, "notes": ["A learned potential took the relaxation's first steps, and DFT finished it. No distortion of lower symmetry was looked for, except any that an order of spins or orbitals brings, so the crystal may be unstable against one.", "The values with spin–orbit coupling rest on a further run, with no atom moved and the spins started along c. All the others leave it out.", "The hull is built from a list of measured and predicted phases of these elements, in the same method. Most of those were relaxed by a learned potential and then loosely by DFT, which in a few left the potential's cell as it was.", "In our tests the cohesive energies of 22 transition metals missed by 0.4 eV per atom on average, and a compound carries its elements' errors in proportion.", "A label such as Ir1 counts that element's sites, in the structure's order.", "Our list of phases has no other structure of this formula, so none was compared.", "r²SCAN can give a metal moments that are too large, or that the real one lacks, and can choose the wrong order."], "caution": "Some of these results are doubtful; see the notes after them.", "structure": {"cell": {"a": 4.417, "c": 6.033}, "sites": [["Mg", "1a", 0, 0, 0], ["Ti", "2g", 0, 0.5, 0.2566], ["Mn", "1c", 0.5, 0.5, 0.5], ["Ir", "1b", 0.5, 0.5, 0], ["Ir", "1d", 0, 0, 0.5], ["Ga", "2g", 0, 0.5, 0.7451]], "relaxed_in": "r²SCAN", "before_relaxation": {"source": "a calculated one from the Open Quantum Materials Database", "space_group": "P-4m2", "cell": {"a": 4.297, "c": 6.234}, "sites": [["Mg", "1a", 0, 0, 0], ["Ti", "2g", 0, 0.5, 0.2711], ["Mn", "1c", 0.5, 0.5, 0.5], ["Ir", "1b", 0.5, 0.5, 0], ["Ir", "1d", 0, 0, 0.5], ["Ga", "2g", 0, 0.5, 0.7411]]}}, "values": {"formation_energy_eV_per_atom": -0.624, "energy_above_hull_meV_per_atom": 35, "cohesive_energy_eV_per_atom": 4.9, "band_gap_eV": 0.0, "states_at_fermi_level_per_eV_per_atom": 0.1, "unenhanced_sommerfeld_coefficient_mJ_per_K2_per_mol_of_atoms": 0.23, "density_g_per_cm3": 9.86, "volume_Å3_per_atom": 14.72, "magnetic_order": "antiferromagnetic", "kind_of_order_is_decided_in_this_method": true, "net_moment_μB_per_formula_unit": 0.0, "formation_energy_with_spin_orbit_eV_per_atom": -0.619, "band_gap_with_spin_orbit_eV": 0.0, "states_at_fermi_level_with_spin_orbit_per_eV_per_atom": 0.09, "dimensions_of_bonding": 3, "is_polar": false, "nearest_neighbours_Å": {"Ti–Ir": 2.65, "Ti–Mn": 2.65, "Ir–Ga": 2.66, "Mn–Ga": 2.66, "Mg–Ga": 2.69}, "neighbours": {"Mg": "4 Ga at 2.69 Å, 4 Ti at 2.70 Å and 6 Ir (2 at 3.02 and 4 at 3.12 Å)", "Ti": "2 Mn at 2.65 Å, 4 Ir (2 at 2.65 and 2 at 2.70 Å), 2 Mg at 2.70 Å and 6 Ga (1 at 2.95, 1 at 3.09 and 4 at 3.12 Å)", "Mn": "4 Ti at 2.65 Å, 4 Ga at 2.66 Å and 6 Ir (2 at 3.02 and 4 at 3.12 Å)", "Ir1": "4 Ga at 2.69 Å, 4 Ti at 2.70 Å, 2 Mn at 3.02 Å and 4 Mg at 3.12 Å", "Ir2": "4 Ti at 2.65 Å, 4 Ga at 2.66 Å, 2 Mg at 3.02 Å and 4 Mn at 3.12 Å", "Ga": "2 Mn at 2.66 Å, 4 Ir (2 at 2.66 and 2 at 2.69 Å), 2 Mg at 2.69 Å and 6 Ti (1 at 2.95, 1 at 3.09 and 4 at 3.12 Å)"}, "lowest_mixture_of_other_formulas": [{"formula": "TiIrGa", "space_group": "P-62m", "share_of_atoms": 0.536, "formation_energy_eV_per_atom": -0.865, "structure_is_from": "Alexandria"}, {"formula": "Mg2IrGa", "space_group": "P6_3/mmc", "share_of_atoms": 0.143, "formation_energy_eV_per_atom": -0.508, "structure_is_from": "Alexandria"}, {"formula": "Ti2MnIr", "space_group": "Fm-3m", "share_of_atoms": 0.143, "formation_energy_eV_per_atom": -0.682, "structure_is_from": "the Materials Project"}, {"formula": "Mg3Mn2Ga", "space_group": "Fd-3m", "share_of_atoms": 0.107, "formation_energy_eV_per_atom": -0.124, "structure_is_by_analogy": true}, {"formula": "Mn3Ga", "space_group": "I4/mmm", "share_of_atoms": 0.071, "formation_energy_eV_per_atom": -0.172, "structure_is_from": "the Materials Project"}], "energy_above_that_mixture_meV_per_atom": 35}, "notes_on_the_results": {"notes": ["The states at the Fermi level are averaged over about 0.1 eV. Its bands overlap so little that this average may be what gives it most of them, so they and the Sommerfeld coefficient are only rough.", "The formation energy is relative to hcp Mg, ω-Ti (lower in r²SCAN than its usual form), antiferromagnetic δ-Mn (lower in r²SCAN than its usual form), fcc Ir and α-Ga.", "Any gap is under 0.05 eV, as the valence and conduction bands touch or nearly do. They are at most 0.03 eV apart.", "With spin–orbit coupling any gap is at most 0.02 eV."]}, "run_times": {"relaxation_and_ground_state": ["The learned potential PET-OMat, first guess at the structure, which DFT may not use (8 atoms): 10 s on 4 vCPUs (AMD EPYC).", "r²SCAN single point, 6 runs (spin-polarised): from 12 s (8 atoms, 72 k-points) to 38 s (8 atoms, 720 k-points) on 4 vCPUs (AMD EPYC), summing to 2.3 min.", "r²SCAN single point, 4 runs (16 atoms, spin-polarised): from 15 s (128 k-points, light settings) to 24 s (400 k-points) on 16 vCPUs (AMD EPYC), summing to 82 s.", "r²SCAN relaxation, 3 runs (spin-polarised): from 16 s (8 atoms, 360 k-points, 6 steps) to 26 s (16 atoms, 144 k-points, 6 steps) on 16 vCPUs (AMD EPYC), summing to 65 s.", "r²SCAN single point with band energies, 4 runs (16 atoms, 400 k-points, spin-polarised): from 24 s (bands at 7 k-points) to 1.7 min (bands at 303 k-points) on 16 vCPUs (AMD EPYC), summing to 3.5 min.", "r²SCAN single point with density of states (16 atoms, 75 k-points, 600-point k-mesh for the density of states, spin-polarised): 23 s on 16 vCPUs (AMD EPYC).", "r²SCAN+SOC single point with density of states (16 atoms, 75 k-points, 600-point k-mesh for the density of states): 3.1 min on 16 vCPUs (AMD EPYC).", "r²SCAN+SOC single point with band energies (16 atoms, 75 k-points, bands at 10 k-points): 22 s on 16 vCPUs (AMD EPYC).", "Together these used 2.8 vCPU-hours."]}}